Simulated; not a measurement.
{"formula": "CsSeH", "space_group": "P2_1/m", "property": "refractive index and optical absorption", "method": {"name": "r²SCAN+rVV10 by independent particles, moved to HSE06's gap, without excitons, local fields, phonons or spin–orbit coupling", "program": "dft", "known_error": "In our tests on 54 crystals with direct gaps over 1.2 eV, it missed the refractive index measured below the gap by 3% on average, while Abbe numbers were about a quarter too high, and absorption near the edge was often only half the measured."}, "notes": ["The onsets share the error of HSE06's gap. In our tests on 150 semiconductors to which it gave 1 to 4 eV, HSE06 missed the measured gap by 0.3 eV on average, and was up to about 1 eV too narrow in ionic ones.", "The remaining notes are on the crystal's structure and ground state.", "The gap in r²SCAN+rVV10 is typically 20 to 30% too narrow, by our tests."], "caution": "The crystal's structure or ground state is in some doubt; see the notes after the results.", "values": {"refractive_index_at_long_wavelengths": 1.87, "electronic_permittivity": 3.51, "refractive_index_at_589_nm": 1.93, "refractive_index_at_589_nm_by_polarisation": {"along c": 1.89, "along b": 1.89, "along a": 2.0}, "birefringence_at_long_wavelengths": 0.105, "birefringence_at_589_nm": 0.112, "abbe_number": 23, "onset_of_direct_absorption_at_1_per_μm_eV": 4.07, "onset_above_band_gap_eV": 0.66, "onset_of_direct_absorption_at_10_per_μm_eV": 4.95, "direct_absorption_at_589_nm_per_μm": 0, "efficiency_of_an_ideal_solar_cell_0.5_μm_thick_by_direct_absorption_percent": 0.4}, "structure": {"cell": {"a": 4.028, "b": 6.455, "c": 6.532, "beta": 90.85}, "sites": [["Cs", "2e", 0.4915, 0.25, 0.258], ["H", "2e", 0.6615, 0.25, 0.7914], ["Se", "2e", 0.0193, 0.25, 0.7489]], "relaxed_in": "r²SCAN+rVV10", "starting_structure": "a calculated one from the Alexandria database"}, "ground_state": {"method": "r²SCAN+rVV10", "program": "dft", "energy_above_hull_meV_per_atom": 23, "magnetic_order": "none"}, "notes_on_the_results": {"notes": ["Every transition is moved up by 0.66 eV, which makes the least direct gap 3.55 eV, as in HSE06. The band gap in HSE06 is 3.41 eV, and without phonons nothing is absorbed between the two.", "The transition across r²SCAN+rVV10's least direct gap, at Γ, is weak: its Kane energy 2|p|²/m is 0.56 eV, as a mean over polarisations. That is summed over the 2 transitions within about 0.03 eV of the lowest. The first transition at that point whose mean Kane energy is 1 eV or more lies 1.10 eV higher.", "Direct absorption that is under 1 per μm, but can still matter in a thick piece, begins at the least direct gap of 3.55 eV.", "Some polarisation reaches 1 per μm at 3.62 eV, and at 4.48 eV all of them do, a spread of 0.87 eV. The first polarisation lies at 21° from a and the last along b, 90° apart.", "Up to 11 eV, the mean ε₂, smoothed by 0.1 eV, has peaks of 5.2 at 6.3 eV and 5.6 at 7.1 eV.", "The remaining notes are on the crystal's structure and ground state.", "The crystal's relaxation moved far from the starting structure.", "The crystal lies 23 meV per atom above another structure of this formula, one built by analogy with a form of CsHS, in space group I4/m."]}, "run_times": {"this_property": ["HSE06 single point with band energies (6 atoms, 54 k-points, bands at 6 k-points): 6 s on 16 vCPUs (AMD EPYC).", "r²SCAN+rVV10 single point with independent-particle optics (6 atoms, 90 k-points, 45-point k-mesh for the optics, 57 bands, k·p interpolation between the k-points): 28 s on 4 vCPUs (Intel Xeon).", "r²SCAN+rVV10 single point with independent-particle optics (6 atoms, 90 k-points, 1 k-point for the optics, 14 empty bands): 14 s on 4 vCPUs (Intel Xeon).", "Together these used 4.4 vCPU-minutes."]}}